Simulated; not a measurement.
{"formula": "Li4BiCuO6", "space_group": "C2", "property": "Bader charges", "method": {"name": "r²SCAN, with Bader's analysis of the density", "program": "our DFT code", "known_error": "In our tests on over 100 crystals, our DFT code's and VASP's mean charges of an element differed by 0.01 e in the median, and by about 0.3 e at most, in perchlorates, where our DFT code's match a calculation with all the electrons."}, "notes": ["A Bader charge is not an oxidation state: in a salt it's usually smaller, and in an alloy it also counts how the atoms share the space.", "Our own script averages the atoms' charges, and gives any maximum of the density on a bond between two like atoms of a non-metal or metalloid to those atoms.", "The values leave out spin–orbit coupling.", "The remaining notes are on the crystal's structure and ground state.", "r²SCAN can choose the wrong magnetic order, or give one to a crystal that really has none."], "caution": "The crystal's structure or ground state is in some doubt; see the notes after the results.", "values": {"mean_charges_e": {"Li": 0.9, "Bi": 2.55, "Cu": 1.4, "O": -1.26}, "mean_basin_volumes_Å3": {"Li": 3.0, "Bi": 12.1, "Cu": 7.6, "O": 13.9}}, "structure": {"cell": {"a": 5.193, "b": 9.083, "c": 5.151, "beta": 108.58}, "sites": [["Li", "2a", 0, 0, 0], ["Li", "2a", 0, 0.3215, 0], ["Li", "2a", 0, 0.6968, 0], ["Li", "2b", 0, 0.17, 0.5], ["Bi", "2b", 0, 0.5041, 0.5], ["Cu", "2b", 0, 0.8365, 0.5], ["O", "4c", 0.2416, 0.8413, 0.2649], ["O", "4c", 0.2612, 0.4901, 0.2648], ["O", "4c", 0.2271, 0.6758, 0.7389]], "relaxed_in": "r²SCAN", "starting_structure": "a calculated one from the Open Quantum Materials Database"}, "ground_state": {"method": "r²SCAN", "program": "our DFT code", "energy_above_hull_meV_per_atom": 9, "magnetic_order": "antiferromagnetic"}, "notes_on_the_results": {"notes": ["The remaining notes are on the crystal's structure and ground state.", "Without a U, the gap in r²SCAN of a compound with moments on an open d shell can be several times too narrow."]}, "run_times": {"this_property": ["Our DFT code, r²SCAN single point with Bader charges (24 atoms, 160 k-points, spin-polarised): 91 s on 16 vCPUs (Intel Xeon)."]}}